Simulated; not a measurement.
{"formula": "Ba5Nb2O9(O2)", "space_group": "C2/c", "property": "dielectric response", "method": {"name": "r²SCAN perturbation theory, at 0 K", "program": "dft", "known_error": "In our tests against measurements, in r²SCAN, electronic permittivities under 5, in transition metals' compounds, were typically 10% off (4 crystals)."}, "notes": ["The indices and the reflectance, at normal incidence, hold well below the gap and above the vibrations, and the polarisability is by Clausius and Mossotti's relation. A single permittivity is a mean over directions, and the single index and the reflectance follow from the mean electronic permittivity. The principal indices are listed lowest first, and the birefringence is their spread.", "Tensors have x along a and y in the plane of a and b, and a Born tensor is that of the atom at its site's listed position, with a row for each direction of the field. An element's sites are numbered in the structure's order.", "The listed frequencies are harmonic, at Γ and transverse, with each degenerate set given once, and a negative one is imaginary. Stability away from Γ wasn't calculated.", "The remaining notes are on the crystal's structure and ground state.", "In a wide-gap oxide of Ti, V, Nb, Ta, Mo or W, the gap in r²SCAN is typically 0 to 15% below the measured edge of absorption, by our tests."], "caution": "Some of these results are doubtful; see the notes after them.", "structure": {"cell": {"a": 6.077, "b": 10.46, "c": 18.371, "beta": 91.43}, "sites": [["Ba", "4e", 0, 0.163, 0.25], ["Ba", "8f", 0.0027, 0.4992, 0.3608], ["Ba", "8f", 0.0112, 0.1641, 0.4774], ["Nb", "8f", 0.0063, 0.1672, 0.6699], ["O", "4e", 0, 0.6853, 0.25], ["O", "8f", 0.027, 0.0064, 0.6235], ["O", "8f", 0.1056, 0.4635, 0.5009], ["O", "8f", 0.208, 0.2436, 0.8928], ["O", "8f", 0.2201, 0.0964, 0.7572], ["O", "8f", 0.2413, 0.2563, 0.3722]], "relaxed_in": "r²SCAN", "starting_structure": "a calculated one from the Alexandria database"}, "values": {"static_permittivity": null, "electronic_permittivity": 4.03, "ionic_permittivity": null, "refractive_index": 2.01, "principal_refractive_indices": [1.989, 2.006, 2.03], "birefringence": 0.041, "reflectance_below_the_gap": 0.112, "electronic_polarisability_Å3_per_formula_unit": 35.0, "static_permittivity_tensor": null, "electronic_permittivity_tensor": [[4.03, 0, 0.01], [0, 3.95, 0], [0.01, 0, 4.12]], "born_charges_e": [{"site": "Ba1", "mean": 2.7, "tensor": [[2.93, 0, 0.32], [0, 3.04, 0], [0.13, 0, 2.14]]}, {"site": "Ba2", "mean": 2.78, "tensor": [[2.76, -0.08, 0.09], [-0.09, 2.65, 0.02], [0.01, 0.02, 2.93]]}, {"site": "Ba3", "mean": 3.13, "tensor": [[2.94, -0.18, 0.01], [-0.18, 2.74, 0.03], [0.09, 0, 3.72]]}, {"site": "Nb", "mean": 5.35, "tensor": [[5.12, 0.06, -0.16], [0.06, 5.15, -0.06], [-0.14, -0.05, 5.79]]}, {"site": "O1", "mean": -2.49, "tensor": [[-1.63, 0, 0.11], [0, -3.0, 0], [0.08, 0, -2.85]]}, {"site": "O2", "mean": -2.45, "tensor": [[-1.58, 0.1, 0.08], [0.14, -3.42, -1.06], [0.06, -1.08, -2.35]]}, {"site": "O3", "mean": -1.46, "tensor": [[-1.36, 0.16, 0.02], [0.17, -1.21, -0.01], [-0.01, 0.02, -1.82]]}, {"site": "O4", "mean": -2.47, "tensor": [[-2.75, -0.79, -1.13], [-0.8, -1.95, -0.69], [-1.05, -0.64, -2.71]]}, {"site": "O5", "mean": -2.51, "tensor": [[-2.69, 0.58, 0.05], [0.58, -1.96, 0.04], [0.07, 0.01, -2.87]]}, {"site": "O6", "mean": -2.48, "tensor": [[-3.08, -0.78, 0.83], [-0.84, -2.03, 0.43], [0.86, 0.46, -2.33]]}], "infrared_active_frequencies_cm-1": [-17, 30, 34, 43, 44, 68, 78, 86, 89, 93, 94, 97, 101, 103, 106, 116, 116, 123, 129, 132, 154, 157, 163, 175, 178, 180, 192, 196, 283, 283, 296, 297, 299, 309, 329, 336, 343, 343, 396, 414, 423, 439, 441, 520, 563, 601, 601, 618, 622, 752, 799], "permittivity_that_each_adds": null, "other_optical_frequencies_cm-1": [35, 41, 44, 55, 70, 72, 81, 82, 88, 89, 94, 106, 112, 113, 114, 115, 116, 122, 124, 129, 135, 153, 154, 157, 159, 167, 174, 183, 185, 285, 292, 293, 297, 304, 323, 325, 337, 341, 368, 385, 415, 422, 439, 441, 562, 590, 599, 607, 620, 626, 782, 795, 856, 856], "highest_polar_longitudinal_frequency_cm-1": 799}, "ground_state": {"method": "r²SCAN", "program": "dft", "energy_above_hull_meV_per_atom": 0, "magnetic_order": "none"}, "notes_on_the_results": {"notes": ["The static permittivity is too unsure to count as a result. A polar vibration, at 17i cm⁻¹, is too near zero to tell whether the crystal would distort, since for such a vibration a real frequency under 27 cm⁻¹ can't be told from an imaginary one. From the electrons and the real vibrations alone, the static permittivity would be 68.1 along b, and from 18.2 to 27.3 in the plane of a and c, with a mean of 37.9. That leaves out a polar vibration that came out imaginary or at zero, so a real crystal's value may be far higher for a field along that vibration's dipole.", "The lowest optical vibration's kinetic energy is 66% O and 34% Ba, and the highest one's 100% O.", "By site, the lowest vibration's kinetic energy is 46% O3 and 31% Ba3.", "The structure's symmetry forbids piezoelectricity."]}, "run_times": {"this_property": ["r²SCAN DFPT Γ-point phonons, permittivity and Born charges with their ground state (36 atoms, 24 k-points, further k-points of its own for the field's response): 1.8 min on 16 vCPUs (AMD EPYC)."]}}